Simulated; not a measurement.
{"material": "Sc₃CoC₄ on 4H-SiC(000-1)", "family": "contacts to silicon carbide", "design": {"semiconductor": "4H-SiC", "face": "(000-1)", "contact": "Sc3CoC4"}, "name": "Sc₃CoC₄ on 4H-SiC(000-1)", "semiconductor": "4H-SiC", "semiconductor_face": "(000-1)", "contact": "Sc3CoC4", "contact_structure": "relaxed from COD 4109719", "contact_space_group": "Immm", "spin": "none, so any magnetic order is left out", "terminating_element": null, "segregated_element": null, "method": "Periodic cells of alternating semiconductor and contact, each with two interfaces and its own orientation of the contact, which takes the strain. The learned potential PET-MAD chose each cell's endings and arrangement. Our DFT code then relaxed all but the semiconductor's middle in r²SCAN (PAW, 480 eV). A barrier joins r²SCAN's Fermi level to the bulk's HSE06 band edges through the electrostatic potential in that middle, with spin–orbit coupling in the valence edge. It is the named face's, and the interface energy is the mean of that face's and the opposite one's. The interface energy is against the bulk semiconductor and the strained contact, whose strain energy is the learned potential's, at the chemical potentials given, and against the pure element for any added atoms. A relaxation has settled once its forces are under 0.12 eV/Å and the next step promises under 0.03 eV, or once they are under 0.35 eV/Å and two steps have gained under 0.03 eV.", "check_against_measurements": {"summary": "This method failed its comparison with measurements on such contacts. Against 8 published barriers of cleanly laid or reacted contacts on bare 6H-SiC, it was 0.39 eV off (root mean square), and 0.18 eV too high on average. Seven more, on oxygen-covered 3C-SiC, were 0.71 eV too low. Over all 15, the difference between two contacts was 0.51 eV off, which is worse than the 0.41 eV of predicting none, and had the right sign in only 12 of 23 pairs that differ by 0.2 eV or more. Most compounds, and interface energies, are unchecked. The calculated gaps are 0.11 to 0.14 eV under the measured ones in Hara's thesis (Kyoto University). So these values are this method's, and aren't known to be a real contact's.", "properties": {}}, "notes": ["with one cell, the barrier is that of the arrangement found, and another search could give a different one", "on this polar face the barrier is rough, as the potential's slope in the semiconductor's middle is followed in a straight line to the face", "every interface is clean and at 0 K; the search lets the outer 3 to 4 Å of each crystal mix, which for a reactive metal can take up most or all of the contact, as that may be only 11 Å thick", "the search is short and can miss the lowest arrangement, and the barriers have no image lowering or band bending", "the k-mesh is shifted to leave out the zone's centre, so states at a band's very edge aren't sampled; a negative barrier means that the Fermi level lies in the band, and its size is rough", "VASP supplied the band edges' small steps from the k-mesh to the true extrema, and the spin–orbit shift", "the search could add or remove outer atoms, so the element that meets the contact needn't be the one that usually ends this face"], "electron_barrier_eV": 0.9, "hole_barrier_eV": 2.24, "hse06_band_gap_eV": 3.14, "interface_energy_J_per_m2": 1.56, "values_are": "means over the cells", "cells_without_a_result": 0, "barrier_standard_error_eV": 0.27, "barrier_standard_error_is": "from the 0.27 eV by which such a contact's cells usually scatter", "chemical_potentials_against_the_elements_eV": {"Si": -0.36, "C": -0.36, "Sc": -0.58, "Co": -1.73}, "cells": [{"contact_face": "(001)", "contact_strains_percent": [0.4, -0.9], "area_angstrom2": 73.7, "formula": "C126Co10Sc39Si82", "electron_barrier_eV": 0.9, "hole_barrier_eV": 2.24, "interface_energy_J_per_m2": 1.56, "rough_electron_barrier_at_the_opposite_face_eV": 1.2, "k_mesh": [4, 4, 1], "largest_force_eV_per_angstrom": 0.118, "relaxation_settled": true, "thickest_mixed_layer_angstrom": 0.0, "contact_atoms": 94, "contact_atoms_over_3.6_angstrom_from_the_semiconductors": 67, "structure_from_the_learned_potential": {"lattice_angstrom": [[6.152, 5.327, 0.0], [-4.614, 7.991, 0.0], [-3.171, 2.645, 37.836]], "species": ["C", "C", "C", "C", "C", "C", "C", "C", "C", "C", "Sc", "Sc", "Sc", "Sc", "Sc", "Sc", "Sc", "Sc", "Sc", "Sc", "C", "C", "C", "Si", "C", "C", "Si", "Si", "Si", "Si", "Si", "Si", "Si", "Si", "Si", "C", "C", "C", "C", "C", "C", "C", "C", "C", "Si", "Si", "Si", "Si", "Si", "Si", "Si", "Si", "Si", "C", "C", "C", "C", "C", "C", "C", "C", "C", "Si", "Si", "Si", "Si", "Si", "Si", "Si", "Si", "Si", "C", "C", "C", "C", "C", "C", "C", "C", "C", "Si", "Si", "Si", "Si", "Si", "Si", "Si", "Si", "Si", "C", "C", "C", "C", "C", "C", "C", "C", "C", "Si", "Si", "Si", "Si", "Si", "Si", "Si", "Si", "Si", "C", "C", "C", "C", "C", "C", "C", "C", "C", "Si", "Si", "Si", "Si", "Si", "Si", "Si", "Si", "Si", "C", "C", "C", "C", "C", "C", "C", "C", "C", "Si", "Si", "Si", "Si", "Si", "Si", "Si", "Si", "Si", "C", "C", "C", "C", "C", "C", "C", "C", "C", "Si", "Si", "Si", "Si", "Si", "Si", "Si", "Si", "Si", "C", "C", "C", "C", "C", "C", "C", "C", "C", "Si", "Si", "Si", "Si", "Si", "Si", "Si", "Si", "Si", "C", "C", "C", "C", "C", "C", "C", "C", "C", "Sc", "Sc", "Sc", "Sc", "Sc", "Sc", "Sc", "Sc", "Sc", "C", "C", "C", "C", "C", "C", "C", "C", "C", "C", "Co", "Co", "Co", "Co", "Co", "Sc", "Sc", "Sc", "Sc", "Sc", "C", "C", "C", "C", "C", "C", "C", "C", "C", "C", "Sc", "Sc", "Sc", "Sc", "Sc", "Sc", "Sc", "Sc", "Sc", "Sc", "C", "C", "C", "C", "C", "C", "C", "C", "C", "C", "Co", "Co", "Co", "Co", "Co", "Sc", "Sc", "Sc", "Sc", "Sc"], "cartesian_positions_angstrom": [[0.148, 5.36, -15.282], [3.081, 8.705, -15.154], [0.808, 1.124, -15.135], [2.886, 10.124, -15.123], [-3.615, 7.682, -15.093], [-0.278, 8.221, -15.085], [-0.409, 9.659, -15.072], [0.362, 3.99, -15.117], [3.517, 5.903, -15.078], [3.849, 4.507, -15.053], [-1.136, 2.277, -14.582], [2.32, 2.873, -14.462], [1.566, 7.026, -14.422], [-1.779, 6.422, -14.313], [1.108, 11.365, -14.294], [-3.607, 8.558, -12.847], [3.045, 9.226, -12.84], [-0.53, 9.038, -12.818], [3.95, 5.601, -12.722], [0.31, 3.893, -12.557], [-1.38, 2.455, -12.428], [1.997, 2.521, -12.354], [1.385, 7.807, -12.297], [0.054, 6.504, -12.29], [-2.663, 6.063, -12.2], [-1.769, 7.273, -12.156], [-1.502, 2.61, -10.556], [1.692, 2.601, -10.501], [0.028, 10.708, -10.484], [1.536, 7.98, -10.45], [-3.022, 5.451, -10.396], [6.057, 5.282, -10.406], [-1.585, 7.904, -10.323], [2.988, 5.306, -10.294], [0.018, 5.412, -10.206], [3.106, 8.918, -9.94], [0.064, 3.54, -9.926], [-0.031, 8.879, -9.861], [-3.114, 8.844, -9.806], [4.573, 6.225, -9.768], [1.544, 11.53, -9.743], [3.112, 3.524, -9.721], [1.544, 6.275, -9.633], [-1.536, 6.211, -9.594], [3.09, 8.889, -7.948], [0.02, 3.544, -7.933], [-0.011, 8.887, -7.908], [-3.09, 8.87, -7.887], [4.6, 6.222, -7.879], [1.532, 11.543, -7.865], [3.085, 3.545, -7.858], [1.542, 6.241, -7.794], [-1.54, 6.22, -7.766], [1.543, 9.756, -7.292], [0.0, 1.783, -7.285], [-1.525, 4.416, -7.272], [-1.544, 9.755, -7.261], [1.535, 4.436, -7.256], [3.087, 7.135, -7.251], [4.613, 4.447, -7.247], [-3.094, 7.109, -7.225], [-0.002, 7.13, -7.214], [4.611, 4.444, -5.35], [0.002, 1.781, -5.366], [1.534, 4.435, -5.352], [1.54, 9.765, -5.368], [-3.086, 7.108, -5.338], [-1.54, 9.764, -5.356], [3.084, 7.117, -5.351], [-1.536, 4.426, -5.358], [0.001, 7.118, -5.333], [1.532, 11.539, -4.724], [-3.079, 8.884, -4.723], [3.074, 3.551, -4.726], [3.074, 8.884, -4.723], [-1.539, 6.211, -4.727], [0.002, 8.89, -4.719], [4.618, 6.221, -4.727], [-0.001, 3.55, -4.724], [1.542, 6.218, -4.727], [1.538, 11.543, -2.832], [-3.076, 8.879, -2.832], [3.076, 3.552, -2.832], [3.076, 8.879, -2.832], [-1.538, 6.215, -2.832], [0.0, 8.879, -2.832], [4.614, 6.215, -2.832], [0.0, 3.552, -2.832], [1.538, 6.215, -2.832], [-3.076, 5.327, -2.209], [-1.538, 7.991, -2.209], [0.0, 10.655, -2.209], [-1.538, 2.664, -2.209], [0.0, 5.327, -2.209], [1.538, 7.991, -2.209], [0.0, 0.0, -2.209], [1.538, 2.664, -2.209], [3.076, 5.327, -2.209], [-3.076, 5.327, -0.315], [-1.538, 7.991, -0.315], [0.0, 10.655, -0.315], [-1.538, 2.664, -0.315], [0.0, 5.327, -0.315], [1.538, 7.991, -0.315], [0.0, 0.0, -0.315], [1.538, 2.664, -0.315], [3.076, 5.327, -0.315], [1.538, 11.543, 0.315], [-3.076, 8.879, 0.315], [3.076, 3.552, 0.315], [3.076, 8.879, 0.315], [-1.538, 6.215, 0.315], [0.0, 8.879, 0.315], [4.614, 6.215, 0.315], [0.0, 3.552, 0.315], [1.538, 6.215, 0.315], [1.538, 11.543, 2.203], [-3.076, 8.879, 2.203], [3.076, 3.552, 2.203], [3.076, 8.879, 2.203], [-1.538, 6.215, 2.203], [0.0, 8.879, 2.203], [4.614, 6.215, 2.203], [0.0, 3.552, 2.203], [1.538, 6.215, 2.203], [4.614, 4.44, 2.826], [0.0, 1.776, 2.826], [1.538, 4.44, 2.826], [1.538, 9.767, 2.826], [-3.076, 7.103, 2.826], [-1.538, 9.767, 2.826], [3.076, 7.103, 2.826], [-1.538, 4.44, 2.826], [0.0, 7.103, 2.826], [4.611, 4.44, 4.715], [0.0, 1.777, 4.721], [1.536, 4.441, 4.718], [1.537, 9.764, 4.714], [-3.072, 7.104, 4.718], [-1.536, 9.768, 4.717], [3.073, 7.101, 4.718], [-1.537, 4.438, 4.718], [0.002, 7.101, 4.718], [1.538, 11.541, 5.343], [-3.072, 8.881, 5.357], [3.071, 3.553, 5.355], [3.076, 8.876, 5.353], [-1.533, 6.212, 5.357], [0.0, 8.876, 5.353], [4.61, 6.216, 5.355], [-0.0, 3.554, 5.363], [1.536, 6.212, 5.363], [1.537, 11.54, 7.209], [3.072, 8.875, 7.227], [3.066, 3.557, 7.228], [0.0, 8.87, 7.229], [4.604, 6.211, 7.233], [-3.071, 8.876, 7.235], [-1.522, 6.208, 7.235], [0.0, 3.562, 7.241], [1.538, 6.209, 7.247], [-3.073, 5.325, 7.84], [-0.007, 10.651, 7.836], [-0.004, -0.001, 7.836], [-1.536, 2.665, 7.863], [1.541, 7.989, 7.869], [-1.533, 7.982, 7.868], [1.53, 2.663, 7.875], [3.071, 5.324, 7.886], [0.008, 5.324, 7.915], [1.534, 13.26, 9.698], [-3.046, 5.379, 9.706], [-0.014, 10.712, 9.698], [4.596, 8.002, 9.733], [1.518, 7.957, 9.751], [1.523, 2.718, 9.752], [-1.527, 7.919, 9.75], [3.062, 5.293, 9.793], [0.055, 5.355, 9.839], [1.537, 11.557, 10.359], [4.599, 6.186, 10.402], [-3.073, 8.829, 10.389], [3.078, 8.887, 10.414], [-1.53, 6.202, 10.443], [0.004, 8.866, 10.416], [3.072, 3.556, 10.448], [1.569, 6.24, 10.496], [-0.011, 3.56, 10.512], [-1.54, 9.738, 11.776], [1.554, 9.896, 11.778], [-0.023, 1.582, 11.797], [3.099, 7.035, 12.063], [-1.587, 4.556, 12.029], [-2.963, 7.21, 12.884], [0.268, 7.503, 12.902], [4.496, 4.214, 12.885], [1.251, 3.898, 12.942], [2.711, 5.33, 13.802], [-0.182, 0.505, 13.742], [1.785, 10.878, 13.751], [-1.146, 6.089, 13.844], [-1.431, 8.911, 13.78], [-1.613, 10.482, 13.792], [1.966, 9.372, 13.818], [-0.392, 2.025, 13.83], [-0.593, 4.767, 13.913], [2.134, 6.634, 13.915], [-0.536, 3.31, 15.299], [-1.284, 7.544, 15.256], [2.866, 3.853, 15.248], [2.116, 8.081, 15.284], [1.564, 12.352, 15.206], [0.779, 5.698, 15.414], [0.162, 9.918, 15.163], [4.183, 6.33, 15.225], [-2.61, 5.059, 15.243], [1.41, 1.47, 15.163], [-0.83, 4.708, 16.78], [-1.434, 8.981, 16.722], [2.635, 5.249, 16.745], [1.936, 9.515, 16.745], [-0.184, 0.453, 16.714], [-0.366, 1.873, 16.746], [-1.06, 6.144, 16.762], [-1.607, 10.401, 16.724], [2.41, 6.684, 16.769], [1.756, 10.937, 16.718], [1.103, 3.548, 17.512], [0.469, 7.842, 17.514], [4.488, 4.095, 17.492], [3.86, 8.358, 17.524], [-2.921, 7.294, 17.497], [-0.895, 5.432, 18.995], [-1.536, 9.69, 18.984], [2.48, 5.958, 18.984], [1.856, 10.226, 18.99], [-0.298, 1.164, 18.99], [0.603, 7.111, 19.759], [-0.062, 11.364, 19.74], [3.975, 7.642, 19.772], [-2.806, 6.578, 19.761], [1.183, 2.845, 19.758], [0.992, 4.284, 19.766], [0.382, 8.55, 19.753], [4.36, 4.814, 19.745], [3.768, 9.072, 19.761], [-3.008, 8.011, 19.752], [0.849, 5.716, 21.266], [0.129, 9.951, 21.213], [4.152, 6.226, 21.256], [-2.575, 5.162, 21.205], [1.381, 1.428, 21.238], [2.177, 8.086, 21.232], [1.509, 12.355, 21.179], [-0.584, 3.295, 21.257], [-1.171, 7.563, 21.199], [2.758, 3.836, 21.228]]}, "structure_relaxed_in_r2scan": {"lattice_angstrom": [[6.152, 5.327, 0.0], [-4.614, 7.991, 0.0], [-3.157, 2.652, 37.843]], "species": ["C", "C", "C", "C", "C", "C", "C", "C", "C", "C", "Sc", "Sc", "Sc", "Sc", "Sc", "Sc", "Sc", "Sc", "Sc", "Sc", "C", "C", "C", "Si", "C", "C", "Si", "Si", "Si", "Si", "Si", "Si", "Si", "Si", "Si", "C", "C", "C", "C", "C", "C", "C", "C", "C", "Si", "Si", "Si", "Si", "Si", "Si", "Si", "Si", "Si", "C", "C", "C", "C", "C", "C", "C", "C", "C", "Si", "Si", "Si", "Si", "Si", "Si", "Si", "Si", "Si", "C", "C", "C", "C", "C", "C", "C", "C", "C", "Si", "Si", "Si", "Si", "Si", "Si", "Si", "Si", "Si", "C", "C", "C", "C", "C", "C", "C", "C", "C", "Si", "Si", "Si", "Si", "Si", "Si", "Si", "Si", "Si", "C", "C", "C", "C", "C", "C", "C", "C", "C", "Si", "Si", "Si", "Si", "Si", "Si", "Si", "Si", "Si", "C", "C", "C", "C", "C", "C", "C", "C", "C", "Si", "Si", "Si", "Si", "Si", "Si", "Si", "Si", "Si", "C", "C", "C", "C", "C", "C", "C", "C", "C", "Si", "Si", "Si", "Si", "Si", "Si", "Si", "Si", "Si", "C", "C", "C", "C", "C", "C", "C", "C", "C", "Si", "Si", "Si", "Si", "Si", "Si", "Si", "Si", "Si", "C", "C", "C", "C", "C", "C", "C", "C", "C", "Sc", "Sc", "Sc", "Sc", "Sc", "Sc", "Sc", "Sc", "Sc", "C", "C", "C", "C", "C", "C", "C", "C", "C", "C", "Co", "Co", "Co", "Co", "Co", "Sc", "Sc", "Sc", "Sc", "Sc", "C", "C", "C", "C", "C", "C", "C", "C", "C", "C", "Sc", "Sc", "Sc", "Sc", "Sc", "Sc", "Sc", "Sc", "Sc", "Sc", "C", "C", "C", "C", "C", "C", "C", "C", "C", "C", "Co", "Co", "Co", "Co", "Co", "Sc", "Sc", "Sc", "Sc", "Sc"], "cartesian_positions_angstrom": [[0.118, 5.351, -15.269], [3.084, 8.695, -15.178], [0.781, 1.133, -15.14], [2.858, 10.114, -15.12], [-3.633, 7.692, -15.091], [-0.273, 8.229, -15.098], [-0.456, 9.648, -15.079], [0.341, 3.991, -15.139], [3.507, 5.917, -15.1], [3.821, 4.519, -15.043], [-1.156, 2.269, -14.57], [2.287, 2.867, -14.46], [1.599, 7.055, -14.421], [-1.839, 6.447, -14.293], [1.093, 11.348, -14.313], [-3.612, 8.546, -12.86], [3.03, 9.243, -12.882], [-0.551, 9.054, -12.803], [3.925, 5.581, -12.734], [0.272, 3.867, -12.517], [-1.388, 2.431, -12.416], [1.982, 2.522, -12.344], [1.394, 7.804, -12.298], [0.066, 6.509, -12.319], [-2.63, 6.027, -12.2], [-1.75, 7.275, -12.155], [-1.515, 2.603, -10.55], [1.703, 2.602, -10.494], [0.041, 10.693, -10.503], [1.536, 7.98, -10.446], [-3.025, 5.448, -10.4], [6.063, 5.279, -10.417], [-1.586, 7.908, -10.311], [2.984, 5.299, -10.321], [0.01, 5.418, -10.203], [3.102, 8.912, -9.919], [0.058, 3.546, -9.922], [-0.026, 8.867, -9.835], [-3.108, 8.85, -9.797], [4.577, 6.217, -9.764], [1.55, 11.532, -9.744], [3.117, 3.527, -9.72], [1.543, 6.267, -9.64], [-1.54, 6.211, -9.587], [3.086, 8.887, -7.94], [0.021, 3.545, -7.927], [-0.011, 8.879, -7.903], [-3.088, 8.868, -7.885], [4.604, 6.214, -7.882], [1.533, 11.542, -7.874], [3.09, 3.54, -7.866], [1.545, 6.238, -7.801], [-1.539, 6.218, -7.766], [1.541, 9.757, -7.283], [0.0, 1.78, -7.278], [-1.526, 4.416, -7.263], [-1.543, 9.753, -7.253], [1.54, 4.435, -7.254], [3.09, 7.128, -7.246], [4.615, 4.442, -7.242], [-3.091, 7.107, -7.219], [0.001, 7.121, -7.204], [4.614, 4.441, -5.353], [0.002, 1.78, -5.364], [1.536, 4.434, -5.355], [1.541, 9.762, -5.368], [-3.085, 7.107, -5.339], [-1.537, 9.761, -5.356], [3.085, 7.115, -5.352], [-1.534, 4.424, -5.357], [0.002, 7.114, -5.331], [1.535, 11.538, -4.722], [-3.078, 8.882, -4.72], [3.076, 3.55, -4.725], [3.076, 8.883, -4.721], [-1.539, 6.21, -4.724], [0.003, 8.886, -4.716], [4.618, 6.219, -4.724], [0.002, 3.549, -4.721], [1.545, 6.215, -4.723], [1.538, 11.543, -2.832], [-3.076, 8.879, -2.832], [3.076, 3.552, -2.832], [3.076, 8.879, -2.832], [-1.538, 6.215, -2.832], [0.0, 8.879, -2.832], [4.614, 6.215, -2.832], [0.0, 3.552, -2.832], [1.538, 6.215, -2.832], [-3.076, 5.327, -2.209], [-1.538, 7.991, -2.209], [0.0, 10.655, -2.209], [-1.538, 2.664, -2.209], [0.0, 5.327, -2.209], [1.538, 7.991, -2.209], [0.0, 0.0, -2.209], [1.538, 2.664, -2.209], [3.076, 5.327, -2.209], [-3.076, 5.327, -0.315], [-1.538, 7.991, -0.315], [0.0, 10.655, -0.315], [-1.538, 2.664, -0.315], [0.0, 5.327, -0.315], [1.538, 7.991, -0.315], [0.0, 0.0, -0.315], [1.538, 2.664, -0.315], [3.076, 5.327, -0.315], [1.538, 11.543, 0.315], [-3.076, 8.879, 0.315], [3.076, 3.552, 0.315], [3.076, 8.879, 0.315], [-1.538, 6.215, 0.315], [0.0, 8.879, 0.315], [4.614, 6.215, 0.315], [0.0, 3.552, 0.315], [1.538, 6.215, 0.315], [1.538, 11.543, 2.203], [-3.076, 8.879, 2.203], [3.076, 3.552, 2.203], [3.076, 8.879, 2.203], [-1.538, 6.215, 2.203], [0.0, 8.879, 2.203], [4.614, 6.215, 2.203], [0.0, 3.552, 2.203], [1.538, 6.215, 2.203], [4.614, 4.44, 2.826], [0.0, 1.776, 2.826], [1.538, 4.44, 2.826], [1.538, 9.767, 2.826], [-3.076, 7.103, 2.826], [-1.538, 9.767, 2.826], [3.076, 7.103, 2.826], [-1.538, 4.44, 2.826], [0.0, 7.103, 2.826], [4.614, 4.44, 4.716], [0.003, 1.774, 4.722], [1.538, 4.439, 4.718], [1.54, 9.763, 4.714], [-3.069, 7.102, 4.719], [-1.534, 9.765, 4.718], [3.076, 7.099, 4.718], [-1.535, 4.437, 4.718], [0.004, 7.099, 4.717], [1.54, 11.541, 5.34], [-3.069, 8.879, 5.355], [3.075, 3.551, 5.35], [3.079, 8.874, 5.348], [-1.53, 6.211, 5.355], [0.004, 8.873, 5.348], [4.613, 6.215, 5.353], [0.002, 3.552, 5.358], [1.539, 6.211, 5.36], [1.542, 11.538, 7.216], [3.078, 8.872, 7.228], [3.072, 3.556, 7.232], [0.005, 8.864, 7.231], [4.611, 6.209, 7.239], [-3.066, 8.874, 7.241], [-1.518, 6.206, 7.242], [0.006, 3.558, 7.245], [1.546, 6.206, 7.253], [-3.07, 5.317, 7.83], [-0.002, 10.644, 7.824], [0.002, -0.001, 7.836], [-1.531, 2.664, 7.862], [1.549, 7.989, 7.865], [-1.527, 7.981, 7.869], [1.535, 2.662, 7.869], [3.08, 5.321, 7.88], [0.014, 5.319, 7.905], [1.546, 13.259, 9.709], [-3.038, 5.363, 9.704], [-0.004, 10.698, 9.692], [4.603, 8.0, 9.743], [1.53, 7.955, 9.761], [1.53, 2.71, 9.757], [-1.517, 7.921, 9.766], [3.069, 5.295, 9.797], [0.054, 5.352, 9.836], [1.544, 11.542, 10.324], [4.608, 6.191, 10.398], [-3.065, 8.832, 10.384], [3.088, 8.88, 10.432], [-1.534, 6.193, 10.415], [0.022, 8.862, 10.415], [3.088, 3.543, 10.416], [1.572, 6.232, 10.471], [-0.008, 3.545, 10.502], [-1.528, 9.765, 11.792], [1.563, 9.943, 11.79], [-0.015, 1.56, 11.814], [3.088, 7.028, 12.102], [-1.559, 4.602, 12.063], [-2.95, 7.234, 13.021], [0.278, 7.569, 13.038], [4.474, 4.238, 12.984], [1.236, 3.885, 13.04], [2.702, 5.364, 13.819], [-0.18, 0.525, 13.769], [1.748, 10.878, 13.767], [-1.152, 6.086, 13.862], [-1.441, 8.938, 13.818], [-1.648, 10.472, 13.818], [1.922, 9.37, 13.841], [-0.398, 2.037, 13.846], [-0.6, 4.749, 13.949], [2.14, 6.686, 13.951], [-0.567, 3.32, 15.339], [-1.303, 7.553, 15.315], [2.856, 3.863, 15.304], [2.111, 8.096, 15.33], [1.53, 12.358, 15.266], [0.775, 5.707, 15.416], [0.141, 9.93, 15.18], [4.171, 6.344, 15.224], [-2.624, 5.064, 15.226], [1.391, 1.488, 15.183], [-0.831, 4.722, 16.798], [-1.445, 8.991, 16.748], [2.613, 5.258, 16.776], [1.926, 9.531, 16.763], [-0.195, 0.463, 16.74], [-0.38, 1.876, 16.772], [-1.061, 6.153, 16.786], [-1.63, 10.408, 16.751], [2.385, 6.689, 16.795], [1.742, 10.944, 16.737], [1.092, 3.559, 17.539], [0.461, 7.847, 17.538], [4.472, 4.105, 17.524], [3.851, 8.368, 17.543], [-2.928, 7.3, 17.519], [-0.905, 5.442, 19.011], [-1.544, 9.695, 19.009], [2.475, 5.966, 19.008], [1.85, 10.235, 19.005], [-0.303, 1.173, 19.017], [0.601, 7.113, 19.78], [-0.062, 11.365, 19.766], [3.966, 7.652, 19.797], [-2.811, 6.581, 19.781], [1.181, 2.845, 19.8], [0.98, 4.287, 19.8], [0.367, 8.556, 19.772], [4.35, 4.821, 19.769], [3.751, 9.086, 19.782], [-3.025, 8.016, 19.782], [0.839, 5.721, 21.28], [0.136, 9.956, 21.219], [4.13, 6.234, 21.272], [-2.585, 5.175, 21.223], [1.372, 1.436, 21.309], [2.17, 8.102, 21.24], [1.492, 12.365, 21.202], [-0.603, 3.304, 21.265], [-1.17, 7.571, 21.209], [2.766, 3.841, 21.245]]}}], "notes_on_the_results": {"notes": ["the chemical potentials given are in the middle of the range that the two crystals allow; the search could add or remove atoms at those, as if from a reservoir, and the interface energy includes what that gained; had the two crystals been their only source, with pure elements left over, the same cells would give about 2.4 J/m², or less if those elements reacted in turn"]}, "run_times": ["structure search with the learned potential PET-MAD, 4 runs (186 to 257 atoms): 761 to 1,946 s each on 16 vCPUs (AMD EPYC, Intel Xeon).", "r²SCAN relaxation in our DFT code (257 atoms): 252 s on 16 vCPUs (AMD EPYC).", "r²SCAN single point in our DFT code (257 atoms): 2,215 s on 16 vCPUs (AMD EPYC)."]}